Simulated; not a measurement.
{"formula": "BaZn2O3", "space_group": "Immm", "property": "point defect", "of": {"defect": "Zn on Ba's site"}, "method": {"name": "HSE06 supercell at one k-point, with the atoms held where r²SCAN left them after a search in PBEsol, and corrected for its size", "program": "VASP 6.6.1, with our DFT code for the band gap and the permittivities, and pydefect 0.10.1 for the correction", "known_error": "This sort of defect wasn't checked systematically, but donors' levels deeper than 0.1 eV were 0.3 eV from measured ones on average, and anion vacancies' 0.5 eV."}, "notes": ["Charges from +2 to −2 were calculated, in a supercell of 54 atoms whose images lie 9.9 Å apart. There, at one mean-value k-point, away from Γ, VASP relaxed 21 defect structures with PBEsol, and then, with r²SCAN, the best at each charge that the defect held. A relaxation stops, often at its first step in the second functional, once it is predicted to gain under 4 meV more in the first or 8 meV in the second, and that gain is counted. One that runs out of steps may have up to 50 meV left. The size correction (after Kumagai and Oba) uses a static permittivity of 16 to 39 by axis.", "An electron that might trap itself beside it wasn't sought. Only the nearest neighbours are listed, so longer bonds may be left out.", "The remaining notes are on the crystal's structure and ground state.", "The gap of an oxide of Zn, Cd, In or tetravalent Sn in r²SCAN is often half the real one."], "caution": "Some of these results are doubtful; see the notes after them.", "structure": {"cell": {"a": 3.531, "b": 4.31, "c": 10.47}, "sites": [["Ba", "2a", 0, 0, 0], ["Zn", "4i", 0, 0, 0.3111], ["O", "2c", 0.5, 0.5, 0], ["O", "4j", 0.5, 0, 0.2146]], "relaxed_in": "r²SCAN", "starting_structure": "a calculated one from the Alexandria database"}, "values": {"host_band_gap_eV": 3.15, "stable_charges": [0, -2], "further_charges_may_be_stable": true, "transition_levels": [{"charges": "0/-2", "above_valence_band_eV": 2.72, "below_conduction_band_eV": 0.43}]}, "ground_state": {"method": "r²SCAN", "program": "our DFT code", "energy_above_hull_meV_per_atom": 23, "magnetic_order": "none"}, "notes_on_the_results": {"notes": ["VASP then ran HSE06 on five of the defect's structures and on the perfect cell, with the atoms held. Those are the states that were stable in r²SCAN or might become so, and the hybrid hasn't tested any other charge. The valence-band top is the perfect cell's highest level, moved by r²SCAN's step from its k-point to the true top, and the gap of 3.2 eV is HSE06's by our DFT code.", "The study in r²SCAN has these doubts. At a charge of +1 no opposite charge draws the hole, and the perfect crystal may trap one about as deeply, as it did in about half of our other such cases. So that charge's energy and levels aren't settled. Whether a charge more positive than 0 is stable isn't known, since that turns on an energy that this method can't give. The hybrid ran only on its structures, so a level beside a charge of +1 isn't settled here either.", "As the Fermi level rises through the gap, the defect's charge goes from 0 to −2. (0/−2) lies 2.72 eV above the valence-band top and 0.43 eV below the conduction-band bottom. It takes more than one electron at once, but there the charge −1 lies 0.06 eV higher, so near that a negative U isn't shown. No positive state was found to be stable in the gap (though the crossing (+1/0) lies only 0.03 eV inside the valence band).", "Counting from the valence-band top, the study from r²SCAN's energies, in the same gap, has (+1/0) at 0.12 eV; (0/−2) at 2.76 eV. That study's energy at a charge of +1 isn't plain r²SCAN's, whose self-interaction tends to spread a carrier. The trapped hole's energy is taken from its orbital, as calculated in the same structure without that carrier. Not all of that study's levels are settled.", "At a charge of 0, it has 4 O at 1.94 to 2.83 Å and 1 Zn at 2.93 Å, where Ba had 8 O at 2.79 to 2.86 Å and 2 Zn at 3.26 Å (of which 1 Zn is now 3.77 Å away and 4 O are now 3.31 to 3.75 Å away), and lies 1.0 Å off the site. At a charge of −2, it has 8 O at 2.94 to 3.03 Å, 10 Zn at 3.17 to 3.38 Å and 2 Ba at 3.45 Å, where Ba had 8 O at 2.79 to 2.86 Å, 10 Zn at 3.26 to 3.42 Å and 2 Ba at 3.53 Å.", "At a charge of +2, HSE06 leaves a force of 1.2 eV/Å, net of any in the perfect cell, on an atom of a localised state that misses being stable by 0.31 eV, so that state might gain up to some tenths of an eV by relaxing.", "HSE06 often makes so wide a gap too narrow, by a few tenths of an eV or, in the widest, by over 2 eV, so levels may lie further from one edge or both than is given, and one just inside the true gap may be missed."]}, "run_times": {"this_property": ["Our DFT code, r²SCAN single point (6 atoms, 128 k-points): 3 s on 4 vCPUs (AMD EPYC 9R14).", "Our DFT code, HSE06 single point (6 atoms, 128 k-points): 16 s on 16 vCPUs (AMD EPYC).", "Our DFT code, r²SCAN single point with band energies (6 atoms, 243 k-points, bands at 4 k-points): 7 s on 4 vCPUs (Intel Xeon).", "Our DFT code, r²SCAN DFPT Γ-point phonons, permittivity and Born charges with their ground state (6 atoms, 200 k-points, further k-points of its own for the field's response): 15 s on 16 vCPUs (AMD EPYC).", "pydefect, finite-size charge corrections, 28 runs: 2 to 3 s each on 4 vCPUs (AMD EPYC), summing to 60 s.", "Its runs, timed or not, include those on the perfect crystal, and the semilocal search for the defect's structures."]}}